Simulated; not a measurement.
{"formula": "La2WO6", "space_group": "P2/c", "property": "electric field gradients and quadrupole couplings", "method": {"name": "r²SCAN", "program": "dft", "known_error": "In our tests on 74 crystals, 83 quadrupole couplings of various elements lay typically 10% from the measured ones, and within 25% four times in five, though small ones can be far off."}, "notes": ["The gradients are for atoms at rest. Vzz is the tensor's principal value of largest size. A coupling is the size of eQVzz/h, for the isotope's tabulated quadrupole moment Q (Stone, IAEA, INDC(NDS)-0833, 2021). A site's number counts its element's sites in the structure's order.", "Spin–orbit coupling is left out, which can move the gradients at and beside W. In our tests it moved some heavy elements' by next to nothing, and Bi's in Bi₂Se₃ by over half.", "We haven't compared a gradient at W with measurement, so the known error doesn't cover it.", "The remaining notes are on the crystal's structure and ground state.", "In a wide-gap oxide of Ti, V, Nb, Ta, Mo or W, the gap in r²SCAN is typically 0 to 15% below the measured edge of absorption, by our tests."], "caution": "Some of these results are doubtful; see the notes after them.", "structure": {"cell": {"a": 7.903, "b": 5.603, "c": 11.913, "beta": 102.71}, "sites": [["La", "2e", 0, 0.184, 0.25], ["La", "2f", 0.5, 0.2341, 0.25], ["La", "4g", 0.3037, 0.2946, 0.9248], ["W", "4g", 0.2219, 0.2531, 0.6125], ["O", "4g", -0.0019, 0.1392, 0.8912], ["O", "4g", 0.1441, 0.3511, 0.4614], ["O", "4g", 0.2068, 0.5008, 0.2227], ["O", "4g", 0.2764, 0.0419, 0.7631], ["O", "4g", 0.3613, -0.0094, 0.072], ["O", "4g", 0.4322, 0.468, 0.6035]], "relaxed_in": "r²SCAN", "starting_structure": "a calculated one from the Materials Project"}, "values": {"sites": {"La1": {"Vzz_1e21_V_per_m2": 10.9, "asymmetry": 0.52, "Vzz_axis": "at 48° to its shortest bond (to O)", "isotope": "139La", "quadrupole_coupling_size_MHz": 54.1, "highest_NQR_line_MHz": 11.3}, "La2": {"Vzz_1e21_V_per_m2": 17.0, "asymmetry": 0.67, "Vzz_axis": "at 51° to its shortest bond (to O)", "isotope": "139La", "quadrupole_coupling_size_MHz": 84.9, "highest_NQR_line_MHz": 17.3}, "La3": {"Vzz_1e21_V_per_m2": -10.3, "asymmetry": 0.55, "Vzz_axis": "at 25° to its shortest bond (to O)", "isotope": "139La", "quadrupole_coupling_size_MHz": 51.1, "highest_NQR_line_MHz": 10.6}, "W": {"Vzz_1e21_V_per_m2": -26.9, "asymmetry": 0.42}, "O1": {"Vzz_1e21_V_per_m2": -2.98, "asymmetry": 0.38, "isotope": "17O", "quadrupole_coupling_size_MHz": 1.84, "highest_NQR_line_MHz": 0.539}, "O2": {"Vzz_1e21_V_per_m2": -3.29, "asymmetry": 0.37, "isotope": "17O", "quadrupole_coupling_size_MHz": 2.04, "highest_NQR_line_MHz": 0.597}, "O3": {"Vzz_1e21_V_per_m2": -3.59, "asymmetry": 0.99, "isotope": "17O", "quadrupole_coupling_size_MHz": 2.22, "highest_NQR_line_MHz": 0.589}, "O4": {"Vzz_1e21_V_per_m2": -3.71, "asymmetry": 0.93, "isotope": "17O", "quadrupole_coupling_size_MHz": 2.29, "highest_NQR_line_MHz": 0.614}, "O5": {"Vzz_1e21_V_per_m2": -3.56, "asymmetry": 0.92, "isotope": "17O", "quadrupole_coupling_size_MHz": 2.2, "highest_NQR_line_MHz": 0.591}, "O6": {"Vzz_1e21_V_per_m2": -4.12, "asymmetry": 0.61, "isotope": "17O", "quadrupole_coupling_size_MHz": 2.55, "highest_NQR_line_MHz": 0.719}}}, "ground_state": {"method": "r²SCAN", "program": "dft", "energy_above_hull_meV_per_atom": 19, "magnetic_order": "none"}, "notes_on_the_results": {"notes": ["Where the asymmetry is near 1, Vzz's sign and axis say little.", "The remaining notes are on the crystal's structure and ground state.", "The crystal lies 19 meV per atom above another structure of this formula, one from the Materials Project in space group P2_12_12_1."]}, "run_times": {"this_property": ["r²SCAN single point with electric field gradients (36 atoms, 80 k-points): 21 s on 16 vCPUs (AMD EPYC)."]}}